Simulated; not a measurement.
{"formula": "TmBi2O4I", "space_group": "P4/mmm", "property": "Seebeck coefficient against doping and temperature", "of": {"carriers": "electrons"}, "method": {"name": "Boltzmann equation at a constant relaxation time, on HSE06's bands without spin–orbit coupling, as our own script fitted them to its levels and r²SCAN's", "program": "Our DFT code and BoltzTraP2 26.3.1", "known_error": "In our only tests with gaps over 1 eV in r²SCAN, on three oxides and TiCoSb, whose gaps reach 2.2 eV, it fell short of all 14 measured coefficients, typically by a third. Those tests were with spin–orbit coupling."}, "notes": ["BoltzTraP2 interpolated the bands from 266 k-points that symmetry leaves distinct, and misses further points near the edges by about 1 meV.", "Each mass is that of one parabolic band with as many electrons and the same conductivity or Seebeck coefficient.", "The values without an axis are for grains of all orientations side by side.", "While one sign of carrier conducts, the coefficient depends on how the relaxation time changes with energy, and not on its length. The second set of values has scattering in proportion to the density of states, which in doped crystals missed measurements by more, nearly always falling short, and sometimes had the wrong sign.", "The highest power factor is sought among the dopings of 10¹⁷ to 10²¹ per cm³ that give the coefficient the carriers' own sign, and leave the Fermi level within 0.5 eV of the gap.", "Doping only moves the Fermi level in the static crystal's bands, which is crude at 10²¹ per cm³. Phonon drag and polarons are left out, and whether the crystal can be so doped or so heated isn't calculated.", "The remaining notes are on the crystal's structure and ground state.", "Tm is calculated as trivalent, with its 4f electrons held in the core, so their moment and levels are left out. Its PAW file is pslibrary's, regenerated with an added f projector that was set by agreement with VASP.", "Tm's empty 4f level may really lie below the conduction band, and narrow the gap.", "The gap in r²SCAN is typically 20 to 30% too narrow, by our tests.", "With spin–orbit coupling a gap in r²SCAN is usually too narrow, so it needn't be nearer the real one than the gap without.", "The ground state's values with spin–orbit coupling are our DFT code's without it, plus the changes that VASP finds in r²SCAN, since our DFT code can't add it with our PAW files that hold 4f electrons in the core."], "caution": "Some of these results are doubtful; see the notes after them.", "structure": {"cell": {"a": 3.879, "c": 9.663}, "sites": [["Tm", "1a", 0, 0, 0], ["Bi", "2h", 0.5, 0.5, 0.2527], ["O", "4i", 0, 0.5, 0.1383], ["I", "1b", 0, 0, 0.5]], "relaxed_in": "r²SCAN", "starting_structure": "a measured one from the Crystallography Open Database"}, "values": {"net_doping_per_cm3": [1e+18, 1e+19, 1e+20, 1e+21], "seebeck_coefficient_microvolt_per_K": {"300 K": [-315, -136, -36, null], "600 K": [-404, -213, -71, null], "900 K": [-458, -264, -103, null]}, "seebeck_coefficient_with_scattering_by_density_of_states_microvolt_per_K": {"300 K": [-267, -99, -16, null], "600 K": [-353, -166, -36, null], "900 K": [-404, -212, -58, null]}, "seebeck_coefficient_by_axis_microvolt_per_K": {"a": {"300 K": [-315, -136, -37, null], "600 K": [-404, -214, -73, null], "900 K": [-459, -266, -106, null]}, "c": {"300 K": [-315, -136, -33, null], "600 K": [-402, -211, -63, null], "900 K": [-452, -258, -87, null]}}, "conductivity_over_relaxation_time_1e18_per_ohm_m_s": {"300 K": [0.12, 1.2, 10, null], "600 K": [0.12, 1.1, 10, null], "900 K": [0.11, 1.1, 9.8, null]}, "conductivity_over_relaxation_time_by_axis_1e18_per_ohm_m_s": {"a": {"300 K": [0.15, 1.5, 13, null], "600 K": [0.14, 1.4, 13, null], "900 K": [0.14, 1.4, 12, null]}, "c": {"300 K": [0.062, 0.61, 5.1, null], "600 K": [0.059, 0.58, 4.9, null], "900 K": [0.055, 0.54, 4.6, null]}}, "fermi_level_above_the_conduction_band_bottom_eV": {"300 K": [-0.03, 0.06, 0.29, null], "600 K": [-0.11, 0.02, 0.28, null], "900 K": [-0.22, -0.03, 0.26, null]}, "conductivity_mass_in_electron_masses": {"300 K": [0.23, 0.24, 0.28, null], "600 K": [0.24, 0.25, 0.28, null], "900 K": [0.26, 0.26, 0.29, null]}, "seebeck_mass_in_electron_masses": {"300 K": [0.25, 0.25, 0.26, null], "600 K": [0.25, 0.25, 0.26, null], "900 K": [0.25, 0.25, 0.27, null]}, "highest_power_factor_over_relaxation_time_1e10_W_per_m_K2_s": {"300 K": 2.2, "600 K": 6.0, "900 K": 11}, "doping_at_that_power_factor_per_cm3": {"300 K": 1e+19, "600 K": 3e+19, "900 K": 6e+19}, "seebeck_coefficient_at_that_power_factor_microvolt_per_K": {"300 K": -136, "600 K": -136, "900 K": -134}}, "ground_state": {"method": "r²SCAN", "program": "our DFT code", "energy_above_hull_meV_per_atom": 0, "magnetic_order_without_4f_moments": "none"}, "notes_on_the_results": {"notes": ["The bands are r²SCAN's, corrected by a fit to HSE06's own levels at 58 k-points. Near the edges the fit misses a point that is left out of it by about 2 meV, on average.", "The bands have a gap of 2.22 eV, against a gap of 1.80 eV in r²SCAN. The 4f electrons of Tm are held in the core. That leaves out their moments, which would scatter the carriers, and their levels, which may lie in the gap and trap them.", "Within 0.3 eV of their bottom, the conduction bands have minima at Γ (one valley).", "These bands leave out spin–orbit coupling, which our DFT code can't give with the PAW files that we made to hold 4f in the core. It would change the coefficient wherever it splits or moves a band's edge. In VASP's r²SCAN, the bands have a gap of 1.43 eV with it, and a gap of 1.79 eV without.", "A null Seebeck coefficient at one doping is where the Fermi level would lie over 0.5 eV beyond the gap, which wasn't calculated.", "The remaining notes are on the crystal's structure and ground state.", "The ground state's band edges weren't searched for again with spin–orbit coupling, so its gap with that may be too wide."]}, "run_times": {"this_property": ["Our DFT code, r²SCAN single point with band energies, 7 runs (8 atoms, 72 k-points): from 4 s (bands at 3 k-points) to 12 s (bands at 127 k-points) on 4 vCPUs (Intel Xeon), summing to 52 s.", "Gaussian-process model of a hybrid's correction to the bands, 3 runs: 1 s each on 4 vCPUs (Intel Xeon), summing to 3 s.", "Our DFT code, HSE06 single point with band energies, 2 runs (8 atoms, 36 k-points, light settings): 89 s (bands at 20 k-points) and 2.0 min (bands at 28 k-points) on 16 vCPUs (AMD EPYC).", "BoltzTraP2, band interpolation and Boltzmann transport (8 atoms, 4 bands, 266 irreducible k-points): 10 s on 4 vCPUs (AMD EPYC).", "BoltzTraP2, band interpolation and search for valleys (8 atoms, 4 bands, 266 irreducible k-points): 7 s on 4 vCPUs (Intel Xeon).", "Together these used 61 vCPU-minutes."]}}